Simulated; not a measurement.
{"formula": "Ti6Al7", "space_group": "R-3m", "property": "Bader charges", "method": {"name": "r²SCAN, with Bader's analysis of the density", "program": "our DFT code", "known_error": "In our tests on over 100 crystals, our DFT code's and VASP's mean charges of an element differed by 0.01 e in the median, and by about 0.3 e at most, in perchlorates, where our DFT code's match a calculation with all the electrons."}, "notes": ["Sites are numbered by element in the order of the structure's list, and are given only where an element's atoms differ by 0.05 e or more.", "A Bader charge is not an oxidation state: in a salt it's usually smaller, and in an alloy it also counts how the atoms share the space.", "Our own script averages the atoms' charges, and gives any maximum of the density on a bond between two like atoms of a non-metal or metalloid to those atoms.", "Electrons between the atoms, as in an electride, count as an atom's unless the density has a maximum there."], "caution": "The crystal's structure or ground state is in some doubt; see the notes after the results.", "structure": {"cell": {"a": 5.135, "c": 27.422}, "sites": [["Ti", "6c", 0, 0, 0.166], ["Ti", "6c", 0, 0, 0.3517], ["Ti", "6c", 0, 0, 0.4569], ["Al", "3a", 0, 0, 0], ["Al", "18h", 0.1642, 0.8358, 0.7448]], "relaxed_in": "r²SCAN", "starting_structure": "a calculated one from the Open Quantum Materials Database"}, "values": {"mean_charges_e": {"Ti": 0.75, "Al": -0.64}, "charges_of_unlike_sites_e": {"Ti1": 0.85, "Ti2": 0.96, "Ti3": 0.45}, "mean_basin_volumes_Å3": {"Ti": 14.0, "Al": 17.8}}, "ground_state": {"method": "r²SCAN", "program": "our DFT code", "energy_above_hull_meV_per_atom": 42, "magnetic_order": "antiferromagnetic", "kind_of_order_is_decided_in_this_method": false}, "notes_on_the_results": {"notes": ["The remaining notes are on the crystal's structure and ground state.", "The magnetic order is undecided, since the lowest states are too close to rank with confidence. DFT often gives a metal weak moments that the real one lacks, so this one's may not be real."]}, "run_times": {"this_property": ["Our DFT code, r²SCAN single point with Bader charges (26 atoms, 256 k-points, spin-polarised): 53 s on 16 vCPUs (AMD EPYC)."]}}